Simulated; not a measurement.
{"formula": "MgHgUI6", "space_group": "P312", "property": "magnetic ordering temperature, exchange couplings and magnons", "method": {"name": "r²SCAN+rVV10 fit to collinear orders' energies, with a classical Monte Carlo", "program": "The DFT code and UppASD 6.0.2", "known_error": "Our tests had too few crystals with such spins to give its error."}, "notes": ["These values belong to the calculated collinear order, which may well not be the real one, and another order would have others.", "The couplings are from the energies of collinear orders, with the relaxed crystal held. 10 runs were made, in cells of up to 36 atoms. The k-meshes have 12 to 32 points. The order's distortion, which is averaged out of the structure, is left out of these runs too. It lowers the calculated order, so the model can understate that order's stability and its ordering temperature.", "The Curie–Weiss temperature is much rougher than an ordering temperature, and can have the wrong sign where couplings compete.", "With the same couplings, quantum spins S would have mean-field and Curie–Weiss temperatures (S + 1)/S times as large as these classical ones.", "The remaining notes are on the crystal's structure and ground state.", "A partly filled 5f shell has several states in r²SCAN, and a calculation can end in one that is up to 0.1 eV per atom above the lowest, with another gap and another ranking of the magnetic orders.", "The ground state's moments on uranium are the spins alone, without the orbital moments that spin–orbit coupling brings. The real moments on uranium, and their order, may be quite different, or they may vanish.", "r²SCAN puts the filled 5f levels of uranium too high and the empty ones too low, so the real gap may be much wider than r²SCAN's, as it was by 1.5 to 2 eV in our tests of three dioxides.", "r²SCAN+rVV10 can choose the wrong magnetic order, or give one to a crystal that really has none."], "caution": "Some of these results are doubtful; see the notes after them.", "values": {"curie_temperature_K": null}, "structure": {"cell": {"a": 7.428, "c": 8.572}, "sites": [["Mg", "1a", 0, 0, 0], ["Hg", "1d", "1/3", "2/3", 0.5], ["U", "1e", "2/3", "1/3", 0], ["I", "6l", 0.324, 0.0113, 0.2022]], "relaxed_in": "r²SCAN+rVV10", "starting_structure": "a calculated one from the Alexandria database"}, "ground_state": {"method": "r²SCAN+rVV10", "program": "dft", "energy_above_hull_meV_per_atom": 114, "magnetic_order": "ferromagnetic", "kind_of_order_is_decided_in_this_method": false}, "notes_on_the_results": {"notes": ["Because of the f moments of U, none of the figures below is given as a value.", "They are fitted to E = −Σ J e·e over pairs of unit vectors, so a positive J favours parallel spins. There are 2 couplings, out to 8.6 Å, which take in those of longer bonds. The fit misses the energies by 0.02 meV per spin, where those energies span 1.5 meV per spin. The spins are U 2.0 μB, by the orders' net moments. Spin–orbit coupling is left out, and the functional describes the f moments of U badly, so what follows may be far from the truth. One of the orders lies 0.37 meV per spin below the calculated order.", "The chief couplings in meV, each with the first atom's number of such neighbours: U–U +0.28 (6 at 7.43 Å), −0.18 (2 at 8.57 Å).", "All of one atom's couplings add up to: U +1.33 meV.", "Cooled in UppASD, the model ends in another collinear order, 0.37 meV per spin below this order. That gain is 35.7% of the cooled state's energy. In that state the U–U pairs at 8.57 Å that are parallel in this order have a mean cosine of −1.00.", "In a classical Monte Carlo (UppASD) the cooled state orders at 5.8 K, against 8.0 K in mean field. That state isn't the collinear order that was calculated. The Curie–Weiss temperature is +5.1 K for these classical spins.", "The remaining notes are on the crystal's structure and ground state.", "The crystal's strongest bonds, judged by their lengths, formed layers before its relaxation, and now form a three-dimensional network.", "The magnetic order is undecided, since the lowest states are too close to rank with confidence. The spins lie 7.4 Å or more apart and hardly couple, so they would be paramagnetic at all but the lowest temperatures.", "A distortion to a lower symmetry strains the crystal by up to 0.6% and shifts atoms by up to 0.04 Å, which is averaged out in the structure that is given."]}, "run_times": {"this_property": ["r²SCAN+rVV10 single point, 10 runs (spin-polarised): from 20 s (18 atoms, 24 k-points) to 2.0 min (36 atoms, 15 k-points) on 16 vCPUs (Intel Xeon), summing to 8.5 min.", "UppASD, classical Heisenberg Monte Carlo temperature scan with the model's ground state (1 spin and 4 couplings per cell, supercells of some thousands of spins): 27 s on 16 vCPUs (AMD EPYC).", "Together these used 2.4 vCPU-hours."]}}